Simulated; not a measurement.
{"formula": "Ba2Pd4SnGe3", "space_group": "P-4m2", "property": "relaxed structure and formation energy", "method": {"name": "r²SCAN", "program": "dft", "known_error": "On alloys and other crystals with few anions or none in our tests, it missed measured formation enthalpies by 0.05 eV per atom and volumes by 1.5% on average. Its competing phases and elements may have used any of our builds. Put on one zero, their energies agreed within 0.13 meV per atom in nine of ten, but about one magnetic run in fifty ended in another state."}, "notes": ["A learned potential took the relaxation's first steps, and DFT finished it. No distortion of lower symmetry was looked for, except any that an order of spins or orbitals brings, so the crystal may be unstable against one.", "The values with spin–orbit coupling rest on a further run, with no atom moved. All the others leave it out.", "The hull is built from a list of measured and predicted phases of these elements, in the same method. Most of those were relaxed by a learned potential and then loosely by DFT, which in a few left the potential's cell as it was.", "In our tests the cohesive energies of 22 transition metals missed by 0.4 eV per atom on average, and a compound carries its elements' errors in proportion.", "The states at the Fermi level are averaged over about 0.1 eV.", "A label such as Pd1 counts that element's sites, in the structure's order.", "Our list of phases has no other structure of this formula, so none was compared.", "r²SCAN puts grey tin, the reference for Sn, about 0.1 eV per atom too far below white tin, the metal (against the real difference in Mehl et al., arXiv:2010.07168). So a metal's formation energy can be about 0.1 eV too high for each Sn atom, as our fit to measured intermetallics also finds, with a wide scatter. That changes its energy above the hull only where elemental Sn is a competing phase."], "values": {"formation_energy_eV_per_atom": -0.682, "energy_above_hull_meV_per_atom": 44, "cohesive_energy_eV_per_atom": 4.22, "band_gap_eV": 0.0, "states_at_fermi_level_per_eV_per_atom": 0.54, "unenhanced_sommerfeld_coefficient_mJ_per_K2_per_mol_of_atoms": 1.27, "density_g_per_cm3": 7.87, "volume_Å3_per_atom": 21.88, "magnetic_order": "none", "formation_energy_with_spin_orbit_eV_per_atom": -0.68, "band_gap_with_spin_orbit_eV": 0.0, "states_at_fermi_level_with_spin_orbit_per_eV_per_atom": 0.54, "dimensions_of_bonding": 3, "is_polar": false, "nearest_neighbours_Å": {"Pd–Ge": 2.56, "Pd–Sn": 2.7, "Ba–Pd": 3.44}, "neighbours": {"Ba": "8 Pd (4 at 3.44 and 4 at 3.45 Å), 2 Sn at 3.52 Å and 6 Ge at 3.52 Å [1 more Ge at 3.76 Å]", "Pd1 and Pd2": "4 Ge at 2.56 Å, 4 Pd at 3.23 Å and 4 Ba at 3.44 Å", "Pd3": "3 Ge (1 at 2.64 and 2 at 2.70 Å), 2 Sn at 2.70 Å and 4 Ba at 3.45 Å", "Sn": "4 Pd at 2.70 Å, 4 Ge at 3.23 Å and 4 Ba at 3.52 Å [distorted cuboctahedron]", "Ge1": "4 Pd at 2.70 Å, 4 Sn at 3.23 Å and 4 Ba at 3.52 Å [distorted cuboctahedron]", "Ge2": "5 Pd (4 at 2.56 and 1 at 2.64 Å) and 4 Ba at 3.52 Å [1 more Ba at 3.76 Å]"}, "shortest_distances_of_other_pairs_Å": {"Ge–Ge": 3.99}, "lowest_mixture_of_other_formulas": [{"formula": "BaPd2Ge2", "space_group": "Cmcm", "share_of_atoms": 0.75, "formation_energy_eV_per_atom": -0.717, "structure_is_from": "Alexandria"}, {"formula": "BaPd2Sn2", "space_group": "P2_1/m", "share_of_atoms": 0.25, "formation_energy_eV_per_atom": -0.752, "structure_is_from": "OQMD"}], "energy_above_that_mixture_meV_per_atom": 44}, "structure": {"cell": {"a": 4.561, "c": 10.518}, "sites": [["Ba", "2g", 0, 0.5, 0.2455], ["Pd", "1a", 0, 0, 0], ["Pd", "1b", 0.5, 0.5, 0], ["Pd", "2g", 0, 0.5, 0.6373], ["Sn", "1c", 0.5, 0.5, 0.5], ["Ge", "1d", 0, 0, 0.5], ["Ge", "2g", 0, 0.5, 0.8884]], "relaxed_in": "r²SCAN", "before_relaxation": {"source": "a calculated one from the Alexandria database", "space_group": "P-4m2", "cell": {"a": 4.583, "c": 10.647}, "sites": [["Ba", "2g", 0, 0.5, 0.2455], ["Pd", "1a", 0, 0, 0], ["Pd", "1b", 0.5, 0.5, 0], ["Pd", "2g", 0, 0.5, 0.6381], ["Sn", "1c", 0.5, 0.5, 0.5], ["Ge", "1d", 0, 0, 0.5], ["Ge", "2g", 0, 0.5, 0.887]]}}, "notes_on_the_results": {"notes": ["The formation energy is relative to bcc Ba, fcc Pd (ferromagnetic in r²SCAN, unlike the real metal; the moments lower that metal by about 10 meV per Pd atom), grey Sn and diamond Ge.", "No lower state came from starting with parallel spins."]}, "run_times": {"relaxation_and_ground_state": ["The learned potential PET-MAD, first guess at the structure, which DFT may not use (10 atoms): 12 s on 4 vCPUs (Intel Xeon).", "r²SCAN single point, 5 runs (10 atoms): from 13 s (144 k-points, light settings) to 32 s (384 k-points) on 4 vCPUs (AMD EPYC), summing to 1.9 min.", "r²SCAN relaxation, 2 runs (10 atoms): 18 s (192 k-points, 6 steps) and 20 s (384 k-points, 5 steps) on 16 vCPUs (AMD EPYC).", "r²SCAN single point with band energies (10 atoms, 196 k-points, bands at 121 k-points): 19 s on 16 vCPUs (AMD EPYC).", "r²SCAN single point with density of states (10 atoms, 147 k-points, 1,176-point k-mesh for the density of states): 19 s on 16 vCPUs (AMD EPYC).", "r²SCAN+SOC single point with density of states (10 atoms, 147 k-points, 1,176-point k-mesh for the density of states): 56 s on 16 vCPUs (AMD EPYC).", "Together these used 44 vCPU-minutes."]}}